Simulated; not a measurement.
{"formula": "Rb2PbCl6", "space_group": "Fm-3m", "property": "electric field gradients and quadrupole couplings", "method": {"name": "r²SCAN+rVV10", "program": "dft", "known_error": "In our tests on 74 crystals, 83 quadrupole couplings of various elements lay typically 10% from the measured ones, and within 25% four times in five, though small ones can be far off."}, "notes": ["The gradients are for atoms at rest. Vzz is the tensor's principal value of largest size. A coupling is the size of eQVzz/h, for the isotope's tabulated quadrupole moment Q (Stone, IAEA, INDC(NDS)-0833, 2021).", "Spin–orbit coupling is left out, which can move the gradients at and beside Pb. In our tests it moved some heavy elements' by next to nothing, and Bi's in Bi₂Se₃ by over half.", "The remaining notes are on the crystal's structure and ground state.", "The gap of a halide in r²SCAN+rVV10 is typically 25 to 35% too narrow, by our tests."], "structure": {"cell": {"a": 10.131}, "sites": [["Rb", "8c", 0.25, 0.25, 0.25], ["Pb", "4a", 0, 0, 0], ["Cl", "24e", 0.2499, 0, 0]], "relaxed_in": "r²SCAN+rVV10", "starting_structure": "a measured one from the Crystallography Open Database"}, "values": {"sites": {"Rb": {"Vzz_1e21_V_per_m2": 0.0}, "Pb": {"Vzz_1e21_V_per_m2": 0.0}, "Cl": {"Vzz_1e21_V_per_m2": 17.2, "asymmetry": 0.0, "Vzz_axis": "along ⟨100⟩ (towards a neighbouring Pb)", "isotope": "35Cl", "quadrupole_coupling_size_MHz": 34.0, "highest_NQR_line_MHz": 17.0}}}, "ground_state": {"method": "r²SCAN+rVV10", "program": "dft", "energy_above_hull_meV_per_atom": 0, "magnetic_order": "none"}, "notes_on_the_results": {"notes": ["Among the atoms of Cl, Vzz lies along 3 different directions.", "By Löwdin's projections, Cl's p orbital along the axis of Vzz holds 1.61 electrons, and the two across it 1.94 each on average. These counts move charge from anions to cations, so they compare only between sites with like neighbours, and to about 0.03 electron. In our tests such counts followed large changes of a gradient, but not always those of about 10%."]}, "run_times": {"this_property": ["r²SCAN+rVV10 single point with electric field gradients (9 atoms, 6×6×6 k-mesh): 10 s on 4 vCPUs (AMD EPYC).", "r²SCAN+rVV10 single point (9 atoms, 6×6×6 k-mesh): 12 s on 4 vCPUs (AMD EPYC).", "Together these used 88 vCPU-seconds."]}}